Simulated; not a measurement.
{"formula": "SrOsF6", "space_group": "P-1", "property": "relaxed structure and formation energy", "method": {"name": "r²SCAN", "program": "our DFT code", "known_error": "On oxides and halides in our tests, it missed measured formation enthalpies by 0.07 eV per atom and volumes by 1% on average. Its competing phases and elements may have used any of our builds. Put on one zero, their energies agreed within 0.13 meV per atom in nine of ten, but about one magnetic run in fifty ended in another state."}, "notes": ["The values with spin–orbit coupling rest on a further run, with no atom moved and the spins started along c. All the others leave it out. In our tests on six compounds, our DFT code and VASP differed by 0.01 eV per atom on average in the coupling's effect on the formation energy.", "The hull is built from a list of measured and predicted phases of these elements, in the same method. Most of those were relaxed by a learned potential and then loosely by DFT, which in a few left the potential's cell as it was.", "In our tests the cohesive energies of 22 transition metals missed by 0.4 eV per atom on average, and a compound carries its elements' errors in proportion.", "A label such as F1 counts that element's sites, in the structure's order.", "The formation energy is relative to fcc Sr (ferromagnetic in r²SCAN, unlike the real metal; the moments lower that metal by about 8 meV per Sr atom), hcp Os and F₂ molecules.", "Its gap is called direct or indirect in the zone of the magnetic cell, which is twice as large as the crystal's primitive cell and folds its bands.", "The magnetic orders were compared without spin–orbit coupling, which is strong on Os, and can change which is lowest.", "r²SCAN can choose the wrong magnetic order, or give one to a crystal that really has none."], "caution": "Some of these results are doubtful; see the notes after them.", "structure": {"cell": {"a": 4.629, "b": 4.658, "c": 4.949, "alpha": 96.63, "beta": 97.39, "gamma": 98.04}, "sites": [["Sr", "1a", 0, 0, 0], ["Os", "1h", 0.5, 0.5, 0.5], ["F", "2i", 0.1579, 0.2622, 0.5744], ["F", "2i", 0.2529, 0.5534, 0.16], ["F", "2i", 0.4449, 0.8445, 0.7488]], "relaxed_in": "r²SCAN", "before_relaxation": {"source": "a calculated one, made by putting other elements into a structure from the Materials Project or the Crystallography Open Database and relaxing it with the learned potential PET-OMat", "space_group": "R-3", "cell": {"a": 6.084, "c": 15.121}, "sites": [["Sr", "3a", 0, 0, 0], ["Os", "3b", 0, 0, 0.5], ["F", "18f", 0.0382, 0.4494, 0.2419]]}}, "values": {"formation_energy_eV_per_atom": -2.788, "energy_above_hull_meV_per_atom": 0, "cohesive_energy_eV_per_atom": 4.69, "band_gap_eV": 0.85, "gap_is_direct": false, "least_direct_gap_eV": 0.86, "density_g_per_cm3": 6.27, "volume_Å3_per_atom": 12.98, "magnetic_order": "antiferromagnetic", "kind_of_order_is_decided_in_this_method": false, "net_moment_μB_per_formula_unit": 0.0, "formation_energy_with_spin_orbit_eV_per_atom": -2.801, "band_gap_with_spin_orbit_eV": 0.88, "dimensions_of_bonding": 3, "is_polar": false, "nearest_neighbours_Å": {"Os–F": 1.9, "Sr–F": 2.66}, "neighbours": {"Sr": "12 F at 2.66 to 2.92 Å [SrF₁₂ cuboctahedron]", "Os": "6 F (2 at 1.90 and 4 at 1.97 Å) [OsF₆ octahedron, angles 79 to 101°]", "F1": "1 Os at 1.90 Å and 2 Sr at 2.68 and 2.92 Å", "F2": "1 Os at 1.97 Å and 2 Sr at 2.66 and 2.67 Å", "F3": "1 Os at 1.97 Å and 2 Sr at 2.67 and 2.68 Å"}, "shortest_distances_of_other_pairs_Å": {"Sr–Os": 3.55}, "lowest_mixture_of_other_formulas": [{"formula": "SrOs2F11", "space_group": "I4/mcm", "share_of_atoms": 0.778, "formation_energy_eV_per_atom": -2.434, "structure_is_by_analogy": true}, {"formula": "SrF2", "space_group": "Fm-3m", "share_of_atoms": 0.208, "formation_energy_eV_per_atom": -4.24, "structure_is_from": "the Materials Project"}, {"formula": "Os", "share_of_atoms": 0.014}], "energy_above_that_mixture_meV_per_atom": -11}, "notes_on_the_results": {"notes": ["DFT reaches this structure both by itself and after a learned potential has taken the relaxation's first steps. No distortion of lower symmetry was looked for, except any that an order of spins or orbitals brings, so the crystal may be unstable against one.", "The crystal's relaxation began in space group R-3 with 8 atoms in the primitive cell, and didn't keep that symmetry.", "Through its 12 F, Sr shares faces with 2 Os, edges with 6 Sr, and corners with 6 Os. Through its 6 F, Os shares faces with 2 Sr, and corners with 6 Sr.", "Another structure of this formula, one from Alexandria in space group C2/m, lies 6 meV per atom above the crystal.", "The magnetic order is undecided, since the lowest states are too close to rank with confidence.", "The gap depends on the order: in r²SCAN and on the same k-points, another state, with a net moment of 2.0 μB per formula unit, has a gap that is 0.17 eV narrower.", "Without a U, the gap in r²SCAN of a compound with moments on an open d shell can be several times too narrow.", "By the formula's charges, its Os has four 5d electrons, and in an octahedron spin–orbit coupling usually leaves such an ion with no moment (J = 0). So the real crystal may well have no moments on Os, and no order of them. In our tests K₂OsBr₆ and Ba₂YIrO₆ kept their moments even with the coupling, though both are really non-magnetic (Warzanowski et al., doi:10.1103/PhysRevB.108.125120, 2023; and Hammerath et al., arXiv:1707.06027, 2017)."]}, "run_times": {"relaxation_and_ground_state": ["The learned potential PET-MAD, first guess at the structure, which DFT may not use (8 atoms): 12 s on 4 vCPUs (AMD EPYC).", "Our DFT code, r²SCAN single point, 6 runs (8 atoms, spin-polarised): from 11 s (162 k-points, light settings) to 19 s (6×6×6 k-mesh, light settings) on 4 vCPUs (Intel Xeon), summing to 91 s.", "Our DFT code, r²SCAN single point, 3 runs (spin-polarised): from 12 s (8 atoms, 9×9×9 k-mesh) to 19 s (16 atoms, 108 k-points, light settings) on 16 vCPUs (Intel Xeon), summing to 47 s.", "Our DFT code, r²SCAN relaxation, 4 runs (8 atoms, spin-polarised): from 15 s (98 k-points, 4 steps) to 4.7 min (320 k-points, 15 steps) on 16 vCPUs (Intel Xeon), summing to 6.0 min.", "Our DFT code, r²SCAN single point (8 atoms, 6×6×6 k-mesh, light settings): 6 s on 4 vCPUs (Intel Xeon).", "Our DFT code, r²SCAN single point, 15 runs (spin-polarised): from 7 s (8 atoms, 162 k-points, light settings) to 43 s (32 atoms, 64 k-points, light settings) on 16 vCPUs (Intel Xeon), summing to 4.5 min.", "Our DFT code, r²SCAN relaxation, 7 runs (spin-polarised): from 11 s (8 atoms, 196 k-points, 2 steps) to 97 s (8 atoms, 168 k-points, 27 steps) on 16 vCPUs (Intel Xeon), summing to 5.6 min.", "Our DFT code, r²SCAN single point with band energies, 3 runs (16 atoms, spin-polarised): from 8 s (60 k-points, bands at 14 k-points) to 24 s (210 k-points, bands at 324 k-points) on 16 vCPUs, summing to 52 s.", "Our DFT code, r²SCAN+SOC single point with band energies (16 atoms, 60 k-points, bands at 14 k-points): 23 s on 16 vCPUs (Intel Xeon).", "Together these used 4.9 vCPU-hours."]}}